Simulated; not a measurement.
{"formula": "CoAl", "space_group": "Pm-3m", "property": "relaxed structure and ground state", "method": {"name": "RPBE", "program": "dft", "in_general": "The crystal is relaxed with density functional theory in a plane-wave PAW code, using RPBE, a GGA functional, with spin. DFT starts from a learned potential's guess (PET-MAD or PET-OMat) where that lies near the starting structure, and from the starting structure too where the guess goes far. A few collinear magnetic orders are tried wherever a moment survives, and the relaxation keeps the starting symmetry unless such an order lowers it. All this is at 0 K, for perfectly ordered crystals, without zero-point energy, spin–orbit coupling, a Hubbard U or long-range dispersion forces."}, "values": {"volume_Å3_per_atom": 11.87, "density_g_per_cm3": 6.01, "formation_energy_eV_per_atom": -0.559, "band_gap_eV": 0.0, "magnetic_order": "none"}, "structure": {"cell": {"a": 2.874}, "sites": [["Co", "1a", 0, 0, 0], ["Al", "1b", 0.5, 0.5, 0.5]], "relaxed_in": "RPBE", "starting_structure": "a calculated one from the Open Quantum Materials Database", "before_relaxation": {"space_group": "Pm-3m", "cell": {"a": 2.82}, "sites": [["Co", "1a", 0, 0, 0], ["Al", "1b", 0.5, 0.5, 0.5]]}}, "notes_on_the_results": {"notes": ["Relaxed CoAl: space group Pm-3m, 2 atoms in the primitive cell, 11.87 Å³ per atom, 6.01 g/cm³", "Neighbours: Co has 8 Al at 2.49 Å and 6 Co at 2.87 Å. Al has 8 Co at 2.49 Å and 6 Al at 2.87 Å.", "Formation energy: −0.559 eV per atom, from ferromagnetic hcp Co (space group P6_3/mmc) and fcc Al (space group Fm-3m).", "Magnetism: no moments. No lower state came from starting with parallel or opposed spins.", "Band gap (RPBE): none, so it is a metal. The density of states at the Fermi level, averaged over about 0.1 eV, is 0.39 per eV per atom."]}, "run_times": {"this_calculation": ["RPBE single point, 10 runs: from 3 s (2 atoms, 3,456 k-points, light settings) to 7 s (4 atoms, 1,728 k-points, spin-polarised, light settings) on 4 vCPUs (AMD EPYC), summing to 44 s.", "RPBE relaxation, 2 runs (2 atoms): 6 s (4,000 k-points, 5 steps) and 6 s (8,192 k-points, 4 steps) on 4 vCPUs (AMD EPYC).", "RPBE single point with band energies (2 atoms, 2,048 k-points, bands at 288 k-points): 4 s on 4 vCPUs (AMD EPYC).", "Together these used 4.0 vCPU-minutes."]}}